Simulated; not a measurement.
{"formula": "Mg2ZrFe9", "space_group": "R-3m", "property": "magnetic ground state among collinear orders", "method": {"name": "r²SCAN", "program": "dft", "known_error": "On metals of V to Ni other than oxides and halides in our tests, it told rightly whether a magnet has a net moment or is an antiferromagnet in 82 of 96, made strong magnets' net moments 14% too large on average, and gave moments to 13 of 22 that have no magnetic order. Its competing phases and elements may have used any of our builds. Put on one zero, their energies agreed within 0.13 meV per atom in nine of ten, but about one magnetic run in fifty ended in another state."}, "notes": ["The moments are spins alone, and a site's is that within a sphere whose radius is about 0.4 of its atom's shortest bond.", "A label such as Fe1 counts that element's sites, in the structure's order.", "Moments that are too large can reverse the polarisation's sign, as they do in iron.", "r²SCAN puts the magnetic metals Cr, Fe and Co too low in energy beside many of their compounds, so one that has been made can seem unstable, most of all where that element is among its competing phases.", "In our tests r²SCAN made most magnetic metals' net moments too large, a few by over half. A weak moment can be several times too large, and even a large one may not be real."], "caution": "Some of these results are doubtful; see the notes after them.", "structure": {"cell": {"a": 4.949, "c": 23.915}, "sites": [["Mg", "6c", 0, 0, 0.1435], ["Zr", "3a", 0, 0, 0], ["Fe", "3b", 0, 0, 0.5], ["Fe", "6c", 0, 0, 0.333], ["Fe", "18h", 0.1669, 0.8331, 0.2497]], "relaxed_in": "r²SCAN", "starting_structure": "a calculated one from the Alexandria database"}, "values": {"magnetic_order": "ferrimagnetic", "kind_of_order_is_decided_in_this_method": true, "net_moment_μB_per_formula_unit": 21.2, "magnetisation_T": 1.46, "site_moments_μB": {"Mg": -0.17, "Zr": -0.61, "Fe1": 2.49, "Fe2": 2.69, "Fe3": 2.66}, "spin_polarisation_at_fermi_level_percent": -48, "list_of_orders": [{"order": "parallel spins on Fe1, Fe2 and Fe3 with Zr opposed", "energy_meV_per_magnetic_atom": 0}, {"order": "spins opposed in half of the Fe1–Fe3 pairs at 2.44 Å, none of the Fe2–Fe3 pairs at 2.46 Å and half of the Fe1–Fe2 pairs at 3.99 Å", "energy_meV_per_magnetic_atom": 18.8}, {"order": "spins opposed in all of the Fe1–Fe3 pairs at 2.44 Å, none of the Fe2–Fe3 pairs at 2.46 Å and all of the Fe1–Fe2 pairs at 3.99 Å", "energy_meV_per_magnetic_atom": 85}]}, "ground_state": {"method": "r²SCAN", "program": "dft", "energy_above_hull_meV_per_atom": 127}, "notes_on_the_results": {"notes": ["By their coarse meshes of k-points, the list's energies can be several meV off.", "The polarisation is averaged over about 0.1 eV, and is negative since it favours the minority spin.", "This is the lowest state found from 16 collinear starts. The list's distances and energies, per Fe, are from rougher runs with fewer k-points, on the structure relaxed from parallel spins. With the two compared states relaxed and with the full k-points, the best other state whose large spins aren't parallel lies 12.9 meV per Fe higher. The list leaves out further states, from +127 up."]}}